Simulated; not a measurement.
{"defect": "a vacancy of O", "place": "3.6 Å from the electrode's outer plane at interface 2, in the amorphous HfO₂", "stack": "amorphous HfO₂ between W(110) electrodes with 6.2 more O per nm²", "series": ["A vacancy of O, in a stack of amorphous HfO₂ between W(110) electrodes with 6.2 more O per nm², by its depth"], "model": "The clean cell has 250 atoms and an area of 114 Å², with sides of 10.4 and 11.0 Å. It repeats the electrode and the oxide with no vacuum, so it's a shorted capacitor with two interfaces, whose outer planes of metal are 19.9 Å apart. The electrode is 5 atomic planes of bcc W(110). It has r²SCAN's lattice. The oxide has 7 O atoms beyond its formula for each interface. So thin a glass lies partly in layers along the electrodes. The learned potential PET-MAD melted the oxide and cooled it over 19 ps to its bulk's density, with springs that kept the electrode whole and the layers from mixing. r²SCAN took the lowest of 3 such stacks, tried 28 local disturbances on it (none of the last round lowered it by over 0.06 eV), and relaxed its atoms and period. It is one model, and a real interface has many structures. A barrier comes from a straight line through the oxide's inner potentials, extended towards the metal, though in a glass they can bend. ", "method": "Plane-wave PAW DFT, with waves that fade out about a cutoff of 510 eV and end at 561, a shifted 2×2×1 k-mesh and 0.2 eV of Gaussian smearing, extrapolated to none. The meta-GGA r²SCAN and the screened hybrid HSE06 each relaxed all the atoms, and the meta-GGA LAK is a single point on r²SCAN's structures. Each functional's last run had a search for lower electronic states, and a free spin unless a note says otherwise. A hybrid gives the oxide the widest gap of these, and is the least suited to the metal. The learned potential PET-MAD relaxed 11 starts at this site. r²SCAN relaxed 4 of the resulting forms and the unrelaxed site, and then the lowest with its ions moved as for a higher and a lower charge. HSE06 began from r²SCAN's lowest, from any near rival of another charge, from the unrelaxed site, and with those moves if a level lay near the Fermi level. Before r²SCAN's lowest form was chosen, another learned potential relaxed 64 distortions of the best so far, which gave no new form to try. The lattice is the clean stack's. Every formation energy includes r²SCAN's step to a 4×4×1 mesh, which is −0.00 eV. The oxide's band edges are its bulk's in the same functional, lined up by the potential at its inner atoms. A glass's lie in the tails of its bands. The cell is neutral, so any charge on the defect comes from the electrodes, whose Fermi level sets it. Every value is for this cell's 8.8 × 10¹³ defects per cm², with no correction to a lone defect. Inside the oxide that density favours smaller charges, lowers a positive defect's levels and raises a negative one's. No value has vibrations or temperature.", "known_errors": "That failed our check, as it did no better between like cases than predicting no change. Against 8 measured barriers for electrons, in stacks with oxidised interfaces, HSE06 was 0.80 eV off on average (25% of their size), mostly too low. That failed our check, as it did no better between like cases than predicting no change. A defect's shift of the barrier had the measured sign in 9 of 9 cases in HSE06, as a median over sites, though 7 of those medians were under 0.1 eV. No formation energy or size of a shift was checked. Where this model's barriers differ from a real gate's, a defect inside the oxide can take another charge there, and its energy differs by about its charge times that. In r²SCAN, doubling the cell's area (at one k-point) lowered the formation energies of charged defects inside the oxide by 0.07 to 0.21 eV in HfO₂ (four cases, averaging 3.5% of their mean size) and by 0.4 to 0.5 eV in SiO₂ (three, 23%). It moved two in amorphous Al₂O₃ by −0.1 and +0.7 eV, the second of which had rebuilt the small cell's glass, and two at an interface by up to 0.06 eV. A harder search, from other random starts, agreed within 0.02 eV in 22 of 23 sampled cases, and lowered one O vacancy in a glass by 1.4 eV (23%). Both used only PET-MAD. Further starts from another learned potential lowered 5 of 50 cases by over 0.1 eV, by a median of 0.4 eV (19%) and up to 4.8, and the method says whether this case had those. No search annealed, so a lower form can still be missed, above all in a glass.", "conventions": "A formation energy exchanges atoms with O₂ molecules. Edges and peaks count from the Fermi level, and the near atoms' places from the defect, with z rising through the oxide from interface 1 to 2. The barrier runs from the Fermi level to the oxide's conduction edge, and HSE06's is for its own relaxed stack. The bands' shift fades towards a far electrode because the two are shorted. The barrier's shift follows that of the bands back to the nearer interface, and a positive one raises the electrode's effective work function. A peak is one in the density of Kohn–Sham states on the oxide's atoms near the defect, between −5 and +2.8 eV, and isn't a charge transition level. An orbital of both spins that lay wholly on those atoms would count as two states. The energy of moving this site's O atom elsewhere is the vacancy's formation energy plus that of the O in its new place, in a separate cell with r²SCAN's structure, so the two don't interact. A negative scavenging energy means that the electrode's interior would take it. An O that is added at the interface often takes another's site and pushes that one along it or into the oxide, so its energy depends on this model's structure.", "the_site_in_the_clean_stack_in_r²SCAN": [{"atom": "O154", "bonds_angstrom": ["Hf 2.08", "Hf 2.19", "Hf 2.22", "Hf 2.43"], "bader_charge": -1.38}], "formation_energy_eV": {"HSE06": 6.23, "LAK": 6.36, "r²SCAN": 6.48}, "scavenging_energies_eV": {"between the electrode's inner atoms": {"HSE06": 6.81, "LAK": 6.84, "r²SCAN": 6.56}}, "moving_its_O_to_the_nearer_interface_eV": {"HSE06": 2.23, "LAK": 2.09, "r²SCAN": 2.16}, "shift_of_that_barrier_eV": {"HSE06": 0.01, "LAK": 0.04, "r²SCAN": 0.04}, "agreement_of_the_functionals": {"formation_energy": "the same sign in all, with a spread of 0.25 eV, or 4% of its mean size", "shift_of_the_barrier": "within 0.02 eV of zero in some, with a spread of 0.03 eV"}, "relaxed_structure": {"HSE06": {"bonds_angstrom": {"Hf120": {"O123": 2.07, "O108": 2.09, "O244": 2.1, "O127": 2.2, "O85": 2.26, "O232": 2.38}, "Hf184": {"O127": 2.02, "O111": 2.03, "O149": 2.09, "O136": 2.09, "O129": 2.14}, "Hf165": {"O87": 2.09, "O230": 2.13, "O236": 2.15, "O191": 2.18, "O129": 2.32, "W15": 3.32}, "Hf128": {"O87": 2.04, "O244": 2.08, "O86": 2.09, "O181": 2.11, "O111": 2.23}}, "distances_across_the_vacancy_angstrom": {"Hf120–Hf128": {"now": 3.27, "clean": 3.29}, "Hf120–Hf184": {"now": 3.38, "clean": 3.37}, "Hf184–Hf128": {"now": 3.43, "clean": 3.41}, "Hf165–Hf128": {"now": 3.52, "clean": 3.51}, "Hf184–Hf165": {"now": 3.56, "clean": 3.54}, "Hf120–Hf165": {"now": 4.08, "clean": 4.1}}, "largest_move_of_a_host_atom_angstrom": {"within 5 Å": 0.05, "beyond": 0.02}, "near_atoms_angstrom": {"Hf120": [-1.91, 0.66, 0.56], "Hf184": [-0.05, -0.18, -2.15], "Hf165": [2.11, -0.03, 0.68], "Hf128": [-0.56, -2.32, 0.48], "O87": [1.46, -2.0, 0.5], "O127": [-1.93, 0.39, -1.63], "O129": [2.02, -0.23, -1.63], "O111": [-0.35, -2.14, -1.73], "O244": [-2.41, -1.38, 0.39], "O230": [1.42, 1.31, 2.18], "O149": [0.73, 1.75, -2.36], "O85": [-1.21, 1.93, 2.29], "O236": [2.8, 1.82, -0.17], "O123": [-2.24, 2.63, 0.03], "W8": [0.76, -0.29, 3.59], "O250": [0.29, 3.84, -0.27], "O108": [-3.28, 0.32, 2.11], "O191": [3.89, -1.05, -0.05], "O181": [-0.89, -3.36, 2.29], "O136": [-0.55, 0.25, -4.13], "O232": [-4.19, 0.67, -0.11], "O86": [-0.31, -4.28, -0.21], "W15": [3.29, -0.93, 3.64]}}, "r²SCAN": {"bonds_angstrom": {"Hf120": {"O123": 2.06, "O108": 2.11, "O244": 2.11, "O127": 2.22, "O85": 2.27, "O232": 2.39}, "Hf184": {"O111": 2.03, "O127": 2.05, "O149": 2.1, "O136": 2.1, "O129": 2.14}, "Hf165": {"O87": 2.09, "O230": 2.13, "O236": 2.17, "O191": 2.19, "O129": 2.22, "W15": 3.34}, "Hf128": {"O87": 2.04, "O244": 2.08, "O86": 2.1, "O181": 2.11, "O111": 2.21}}, "distances_across_the_vacancy_angstrom": {"Hf120–Hf128": {"now": 3.26, "clean": 3.29}, "Hf120–Hf184": {"now": 3.44, "clean": 3.4}, "Hf184–Hf128": {"now": 3.45, "clean": 3.42}, "Hf165–Hf128": {"now": 3.54, "clean": 3.53}, "Hf184–Hf165": {"now": 3.57, "clean": 3.53}, "Hf120–Hf165": {"now": 4.08, "clean": 4.1}}, "largest_move_of_a_host_atom_angstrom": {"within 5 Å": 0.08, "beyond": 0.04}}}, "electrons": {"HSE06": {"oxide_edges_nearest_the_defect_in_the_clean_stack_eV": {"valence": -4.21}, "those_edges_as_the_layer_of_defects_shifts_them_eV": {"valence": -4.19, "conduction": 1.36}, "peaks_that_it_adds_in_that_gap": [{"eV": -1.46, "state": "filled", "states_on_the_near_atoms": 1.0, "mostly_on": ["Hf120", "Hf165", "Hf184", "Hf128"]}, {"state": "empty", "states_on_the_near_atoms": 1.3, "mostly_on": ["Hf184", "Hf120", "Hf128"]}], "bader_electrons_gained_by_the_electrode": -0.03, "bader_charges": {"Hf120": 2.04, "Hf184": 2.47, "Hf165": 2.35, "Hf128": 2.53}, "their_changes_from_the_clean_stack": {"Hf120": -0.64, "Hf184": -0.31, "Hf165": -0.23, "Hf128": -0.18}, "spin_on_the_near_atoms_muB": 0.0, "shift_of_the_oxide's_bands_eV_by_distance_from_that_interface": {"5 Å": 0.02, "8 Å": 0.01, "11 Å": 0.0, "13 Å": -0.01, "16 Å": -0.01}}, "LAK": {"oxide_edges_nearest_the_defect_in_the_clean_stack_eV": {"valence": -3.55}, "those_edges_as_the_layer_of_defects_shifts_them_eV": {"valence": -3.53, "conduction": 1.06}, "peaks_that_it_adds_in_that_gap": [{"eV": -1.2, "state": "filled", "states_on_the_near_atoms": 1.1, "mostly_on": ["Hf120", "Hf165", "Hf184", "Hf128"]}], "bader_electrons_gained_by_the_electrode": -0.02, "bader_charges": {"Hf120": 1.96, "Hf184": 2.53, "Hf165": 2.38, "Hf128": 2.55}, "their_changes_from_the_clean_stack": {"Hf120": -0.73, "Hf184": -0.27, "Hf165": -0.22, "Hf128": -0.16}, "spin_on_the_near_atoms_muB": 0.0, "shift_of_the_oxide's_bands_eV_by_distance_from_that_interface": {"5 Å": 0.03, "8 Å": 0.03, "11 Å": 0.02, "13 Å": 0.01, "16 Å": 0.01}}, "r²SCAN": {"oxide_edges_nearest_the_defect_in_the_clean_stack_eV": {"valence": -3.44, "conduction": 1.0}, "those_edges_as_the_layer_of_defects_shifts_them_eV": {"valence": -3.42}, "peaks_that_it_adds_in_that_gap": [{"eV": -1.09, "state": "filled", "states_on_the_near_atoms": 1.1, "mostly_on": ["Hf120", "Hf165", "Hf184", "Hf128"]}], "bader_electrons_gained_by_the_electrode": -0.02, "bader_charges": {"Hf120": 2.0, "Hf184": 2.47, "Hf165": 2.31, "Hf128": 2.48}, "their_changes_from_the_clean_stack": {"Hf120": -0.64, "Hf184": -0.28, "Hf165": -0.24, "Hf128": -0.18}, "spin_on_the_near_atoms_muB": 0.0, "shift_of_the_oxide's_bands_eV_by_distance_from_that_interface": {"5 Å": 0.02, "8 Å": 0.03, "11 Å": 0.02, "13 Å": 0.01, "16 Å": 0.01}}}, "run_times": ["search of the defect's forms with the learned potential PET-MAD, 3 runs (249 to 251 atoms): 262 to 427 s each on 16 vCPUs (AMD EPYC).", "relaxation with r²SCAN, 16 runs (250 to 251 atoms): 175 to 1,447 s each on 16 vCPUs (AMD EPYC, Intel Xeon).", "single point with r²SCAN, 6 runs (250 to 251 atoms): 323 to 1,359 s each on 32 vCPUs (AMD EPYC, Intel Xeon).", "relaxation with r²SCAN, 7 runs (249 atoms): 987 to 2,298 s each on 32 vCPUs (AMD EPYC 9755, Intel Xeon).", "relaxations with a learned potential, and not DFT, 3 runs (249 to 251 atoms): 10 to 16 s each on one shared H100.", "single point with r²SCAN, 2 runs (249 atoms): 19 to 46 s each on one H100.", "single point with HSE06, 3 runs (249 to 250 atoms): 222 to 231 s each on one H100.", "relaxation with HSE06 (250 atoms): 52 s on one H200.", "single point with HSE06, 3 runs (250 to 251 atoms): 219 to 238 s each on one H200.", "relaxation with HSE06, 3 runs (249 atoms): 62 to 81 s each on one H100.", "single point with LAK, 3 runs (250 to 251 atoms): 974 to 1,740 s each on 32 vCPUs (AMD EPYC).", "single point with LAK (249 atoms): 62 s on one H100.", "survey of an interstitial's places with the learned potential PET-MAD, 2 runs (251 atoms): 118 to 124 s each on 16 vCPUs (AMD EPYC).", "single point with PBEsol, 3 runs (250 to 251 atoms): 487 to 795 s each on 32 vCPUs (AMD EPYC)."]}